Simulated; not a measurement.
{"formula": "La2NiZn3Ga4", "space_group": "P-4m2", "property": "optical response and colour of a metal", "method": {"name": "r²SCAN", "program": "dft", "known_error": "In our tests on 21 metals, its reflectance near 633 nm missed the measured one by 4 percentage points in the median, but by 19 to 28 in copper, TiN and AuAl₂, and in an earlier test by 38 in VN."}, "notes": ["The spectrum is that of independent particles, without local fields or spin–orbit coupling. The free electrons' damping isn't calculated, but taken as 0.1 eV. The transitions between bands are smeared by 0.1 eV, and their lifetimes, which would smooth peaks and dips, are left out.", "A reflectance is a flat surface's at normal incidence, and the colour is that of its mirror reflection in daylight. They and ε are means over polarisations. The film is free-standing and has that mean ε, and the sunlight is AM1.5G. The sphere is far smaller than the wavelength, and a value for a range is a mean over photon energy. The dip is the lowest clear local minimum from 390 to 750 nm, and its place is only rough.", "r²SCAN misplaces the f levels of La, so the transitions from or to them are unreliable.", "The lowest plasmon is taken as the first energy at which ε₁ rises through zero with an ε₂ under 2, or under 5 if that zero is sharp. The strongest peak of energy loss can lie far higher. Over 8 eV ε₁ often grazes zero, so the plasmon can be many eV wide, and another zero could have counted. Its energy hasn't been tested against measurement."], "values": {"unscreened_plasma_energy_of_free_electrons_eV": 4.39, "least_unscreened_plasma_energy_over_polarisations_eV": 3.82, "polarisation_of_plasmon_and_onset": "across c", "lowest_plasmon_eV": 13.38, "interband_onset_eV": null, "reflectance_percent": {"450 nm": 52, "550 nm": 57, "633 nm": 57, "650 nm": 58}, "permittivity_at_633_nm": {"ε1": -3.3, "ε2": 20}, "dip_in_reflectance": {"wavelength_nm": 390, "reflectance_percent": 48}, "interband_ε2": {"0.5 eV": 72, "0.75 eV": 40, "1 eV": 26, "1.25 eV": 26, "1.5 eV": 24, "2 eV": 20, "3 eV": 13, "5 eV": 8.2}, "plasmonic_quality_−ε1/ε2_at_633_nm": 0.16, "colour_CIELAB": {"L*": 80, "a*": -2, "b*": 4, "C*": 4}, "sunlight_absorbed_by_an_opaque_piece_percent": 39, "daylight_through_a_10_nm_film_percent": 23, "width_of_hyperbolic_range_eV": 0.0, "absorption_of_a_small_sphere_in_water_um2_per_um3": {"400 to 700 nm": 16, "700 to 1350 nm": 5.8}, "mean_interband_ε2_from_800_to_2500_nm": 33}, "structure": {"cell": {"a": 4.289, "c": 10.317}, "sites": [["La", "2g", 0, 0.5, 0.2412], ["Ni", "1a", 0, 0, 0], ["Zn", "1b", 0.5, 0.5, 0], ["Zn", "2g", 0, 0.5, 0.6377], ["Ga", "1c", 0.5, 0.5, 0.5], ["Ga", "1d", 0, 0, 0.5], ["Ga", "2g", 0, 0.5, 0.8809]], "relaxed_in": "r²SCAN", "starting_structure": "a calculated one from the Alexandria database"}, "ground_state": {"method": "r²SCAN", "program": "dft", "energy_above_hull_meV_per_atom": 45, "magnetic_order": "none"}, "notes_on_the_results": {"notes": ["The free electrons' plasma energy is 4.39 eV (4.6 across c and 3.8 along c). The plasmon is given for light polarised across c, where the crystal conducts best. That polarisation's ε₁ first rises through zero at 1.40 eV, but with an ε₂ of 28 that is too damped to count as a plasmon. The lowest zero that is sharp, or has little loss, is the plasmon at 13.38 eV.", "For light polarised across c, the ε₂ of the transitions between bands is already over 1 at 0.3 eV, the lowest energy that is looked at, so no onset is given. A clear window, in which it stays under 1 just above the plasmon, is looked for only where the plasmon lies under 5 eV.", "At 633 nm, by axis, ε is −6.1 + 22i across c and 2.2 + 17i along c. Depending on the polarisation, it reflects 61% across c and 49% along c, a contrast of 12 points.", "The absorption of a small sphere of it in water has no strong, clear peak between 0.5 and 5 eV, but rises to 65 μm² per μm³ by 5 eV. The sphere's plasmon needs ε₁ near −3.5 and a small ε₂.", "From 1.55 eV to 2.34 eV, ε₁ is negative for one polarisation and positive for another, and that is the widest of several such stretches. But to count as hyperbolic it has to be larger in size than ε₂ in both, and no such range is 0.05 eV wide. Within that stretch it comes nearest at 1.77 eV, where ε is −4.8 + 27i across c and 3.0 + 17i along c."]}, "run_times": {"this_property": ["r²SCAN single point with independent-particle optics (10 atoms, 294 k-points, 147-point k-mesh for the optics, 151 bands, k·p interpolation between the k-points): 78 s on 4 vCPUs (AMD EPYC)."]}}